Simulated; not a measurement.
{"formula": "Pd4Sn", "space_group": "Fdd2", "property": "relaxed structure and formation energy", "method": {"name": "r²SCAN", "program": "dft", "known_error": "On alloys and other crystals with few anions or none in our tests, it missed measured formation enthalpies by 0.05 eV per atom and volumes by 1.5% on average. Its competing phases and elements may have used any of our builds. Put on one zero, their energies agreed within 0.13 meV per atom in nine of ten, but about one magnetic run in fifty ended in another state."}, "notes": ["A learned potential took the relaxation's first steps, and DFT finished it. No distortion of lower symmetry was looked for, except any that an order of spins or orbitals brings, so the crystal may be unstable against one.", "The values with spin–orbit coupling rest on a further run, with no atom moved. All the others leave it out.", "The hull is built from a list of measured and predicted phases of these elements, in the same method. Most of those were relaxed by a learned potential and then loosely by DFT, which in a few left the potential's cell as it was.", "In our tests the cohesive energies of 22 transition metals missed by 0.4 eV per atom on average, and a compound carries its elements' errors in proportion.", "The states at the Fermi level are averaged over about 0.1 eV.", "A label such as Pd1 counts that element's sites, in the structure's order.", "The formation energy is relative to fcc Pd (ferromagnetic in r²SCAN, unlike the real metal; the moments lower that metal by about 10 meV per Pd atom) and grey Sn.", "Our list of phases has no other structure of this formula, so none was compared.", "r²SCAN puts grey tin, the reference for Sn, about 0.1 eV per atom too far below white tin, the metal (against the real difference in Mehl et al., arXiv:2010.07168). So a metal's formation energy can be about 0.1 eV too high for each Sn atom, as our fit to measured intermetallics also finds, with a wide scatter. That changes its energy above the hull only where elemental Sn is a competing phase."], "values": {"formation_energy_eV_per_atom": -0.355, "energy_above_hull_meV_per_atom": 57, "cohesive_energy_eV_per_atom": 4.29, "band_gap_eV": 0.0, "states_at_fermi_level_per_eV_per_atom": 0.45, "unenhanced_sommerfeld_coefficient_mJ_per_K2_per_mol_of_atoms": 1.05, "density_g_per_cm3": 11.29, "volume_Å3_per_atom": 16.01, "magnetic_order": "none", "formation_energy_with_spin_orbit_eV_per_atom": -0.35, "band_gap_with_spin_orbit_eV": 0.0, "states_at_fermi_level_with_spin_orbit_per_eV_per_atom": 0.46, "dimensions_of_bonding": 3, "is_polar": true, "nearest_neighbours_Å": {"Pd–Sn": 2.68}, "neighbours": {"Pd1": "3 Sn (1 at 2.68, 1 at 2.72 and 1 at 2.92 Å) and 8 Pd at 2.73 to 3.02 Å", "Pd2": "3 Sn (1 at 2.72, 1 at 2.89 and 1 at 3.16 Å) and 9 Pd at 2.73 to 3.02 Å", "Sn": "12 Pd at 2.68 to 3.16 Å [distorted anticuboctahedron]"}, "lowest_mixture_of_other_formulas": [{"formula": "Pd5Sn", "space_group": "Cmme", "share_of_atoms": 0.6, "formation_energy_eV_per_atom": -0.353, "structure_is_by_analogy": true}, {"formula": "Pd3Sn", "space_group": "Pm-3m", "share_of_atoms": 0.4, "formation_energy_eV_per_atom": -0.5, "structure_is_from": "the Materials Project"}], "energy_above_that_mixture_meV_per_atom": 57}, "structure": {"cell": {"a": 9.635, "b": 13.622, "c": 4.88}, "sites": [["Pd", "16b", 0.0235, 0.1984, 0], ["Pd", "16b", 0.0305, 0.0989, 0.5138], ["Sn", "8a", 0, 0, 0.0339]], "relaxed_in": "r²SCAN", "before_relaxation": {"source": "a calculated one from the Alexandria database", "space_group": "Fdd2", "cell": {"a": 9.711, "b": 13.73, "c": 4.941}, "sites": [["Pd", "16b", 0.0259, 0.1986, 0], ["Pd", "16b", 0.034, 0.0989, 0.5161], ["Sn", "8a", 0, 0, 0.0396]]}}, "notes_on_the_results": {"notes": ["The relaxed crystal is itself among the listed phases, one from Alexandria.", "No lower state came from starting with parallel spins."]}, "run_times": {"relaxation_and_ground_state": ["The learned potential PET-MAD, first guess at the structure, which DFT may not use (10 atoms): 17 s on 4 vCPUs (Intel Xeon).", "r²SCAN single point, 5 runs (10 atoms): from 17 s (240 k-points, light settings) to 55 s (240 k-points, spin-polarised, light settings) on 4 vCPUs (Intel Xeon), summing to 3.0 min.", "r²SCAN relaxation, 2 runs (10 atoms): 33 s (240 k-points, 6 steps) and 39 s (500 k-points, 4 steps) on 4 vCPUs.", "r²SCAN single point with band energies (10 atoms, 256 k-points, bands at 258 k-points): 2.3 min on 4 vCPUs (Intel Xeon Platinum 8124M).", "r²SCAN single point with density of states (10 atoms, 162 k-points, 1,296-point k-mesh for the density of states): 59 s on 4 vCPUs (Intel Xeon 6975P-C).", "r²SCAN+SOC single point with density of states (10 atoms, 162 k-points, 1,296-point k-mesh for the density of states): 3.8 min on 4 vCPUs (Intel Xeon 6975P-C).", "Together these used 46 vCPU-minutes."]}}